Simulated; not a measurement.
{"formula": "ZrTiS4", "space_group": "C2/m", "property": "lattice thermal conductivity", "of": {"temperature_K": 600}, "method": {"name": "the phonons' Boltzmann equation with three-phonon, four-phonon and isotope scattering, and wave-like tunnelling between branches, on forces from r²SCAN+rVV10", "program": "The DFT code, phono3py 4.13 and FourPhonon 1.3, with our own scripts for the force constants", "known_error": "In our tests near 300 K, some in PBEsol, crystals that were too anharmonic for this method or had imaginary modes came out at 0.3 to 4 times the measured value."}, "notes": ["Zr and Ti are ordered here on sites with like surroundings, over which a real sample may mix them at random. The conductivity is the ordered model's. Scattering by disorder is left out, so the disordered alloy's may be several times lower, above all where it mixes unlike masses.", "An element's sites are numbered in the order in which the structure lists them.", "Wavevectors q are in the reciprocal axes of the conventional cell."], "caution": "Some of these results are doubtful; see the notes after them.", "values": {"conductivity_W_per_m_K": null}, "structure": {"cell": {"a": 13.111, "b": 3.549, "c": 6.15, "beta": 117.79}, "sites": [["Zr", "2a", 0, 0, 0], ["Ti", "2d", 0, 0.5, 0.5], ["S", "4i", 0.121, 0, 0.7741], ["S", "4i", 0.3758, 0, 0.6961]], "relaxed_in": "r²SCAN+rVV10", "starting_structure": "a calculated one from the Alexandria database"}, "ground_state": {"method": "r²SCAN+rVV10", "program": "dft", "energy_above_hull_meV_per_atom": 24, "magnetic_order": "none"}, "notes_on_the_results": {"notes": ["The conductivity isn't settled, since at 600 K the calculated widths of its phonons are on average 19.0% of their frequencies, counting none as over 100%, and we trust this perturbation theory only up to 8%. The fitted force constants give no imaginary phonon.", "Much of the heat would pass by tunnelling between modes, which this method overestimates in a crystal of weakly bound layers, chains or molecules. The solution itself came to 1.94 W/(m K), as a mean over directions. That and the figures below may be far off, and count as no values. In our tests, crystals that were too anharmonic mostly came out at 0.4 to 0.9 times their measured conductivities, but CuI at 4 times. The force constants were fitted to the forces in 244 randomly displaced supercells, with Born charges found by perturbation theory with r²SCAN.", "By direction, the solution came to 1.14 W/(m K) along a, 2.86 along b and 2.09 along c, and its principal values are 0.88, 2.09 and 2.86. The lowest lies along the normal to b and c. The lowest isn't settled, since much of it is tunnelling between modes, which this method overestimates across weakly bound layers or chains.", "The heat capacity is 1.91 MJ/(m³ K). In displacements as large as classical thermal motion's, the cubic forces are 25% of the harmonic ones. The strongest bonds set that figure, which says little of a loosely held atom. Over all the modes, most of which carry little heat, the phonons' widths are on average 19.0% of their frequencies. Four-phonon collisions make 23% of the scattering of those that carry the heat.", "Half of the heat is carried by phonons below 45 cm⁻¹, and nine tenths below 145, in a spectrum that reaches 374. Half is carried by free paths of over 19 nm, in modes that hold 0.64% of the heat capacity. Half is carried by phonons that are faster than 3.6 km/s, and half by those that live longer than 5.7 ps. These medians follow whichever modes still carry the heat, so more scattering can raise them.", "By frequency, in steps of 20 cm⁻¹ from zero, the shares of the heat are 9, 30, 22, 9, 9, 5, 4, 3, 3 and 1%, with 4% above 200. By branch, counted from the lowest at each wavevector, the first 6 carry 22, 19, 32, 13, 7 and 1%, and the other 12 together 5%.", "These are the 8 modes with the largest shares of the heat on this mesh of 2,090 wavevectors, each with its number of equivalent wavevectors, its frequency, speed and lifetime, and their joint share: branch 3 at q = (0, 0, 1/11), ×2, 32 cm⁻¹, 6.4 km/s, 20 ps, 3.1%; branch 3 at q = (1/5, 1/19, 0), ×4, 34 cm⁻¹, 6.0 km/s, 14 ps, 3.0%; branch 3 at q = (1/5, 0, −1/11), ×2, 33 cm⁻¹, 6.3 km/s, 16 ps, 2.5%; branch 2 at q = (0, 1/19, 0), ×2, 20 cm⁻¹, 3.9 km/s, 45 ps, 2.3%; branch 3 at q = (0, 1/19, 0), ×2, 32 cm⁻¹, 6.3 km/s, 14 ps, 1.9%; branch 3 at q = (0, 1/19, 1/11), ×4, 45 cm⁻¹, 6.2 km/s, 7.8 ps, 1.9%; branch 3 at q = (1/5, 1/19, −1/11), ×4, 45 cm⁻¹, 6.2 km/s, 7.5 ps, 1.8%; branch 1 at q = (1/5, 0, −1/11), ×2, 13 cm⁻¹, 2.7 km/s, 63 ps, 1.8%. The modes nearest Γ also stand for the longer waves that the mesh misses, so their shares, and those of the lowest frequencies, depend on the mesh. The four-phonon rates are sampled at random, so the lifetime and share of a mode that is scattered mostly that way can be far off.", "It would be 38% higher without four-phonon scattering, the same with one isotope of each element, and the same by relaxation times, which treat every collision as resisting the flow. Tunnelling between modes gives 21% of it, or 0.40 W/(m K), which is left out of the shares of the heat above. Our own correction for the longest sound waves, which phono3py's mesh samples poorly, gives 10% of the conductivity. In grains of 100 nm, whose walls scatter every phonon, it is 1.58 W/(m K), or 81% as much. That includes 0.40 W/(m K) of tunnelling, which was calculated again with the walls' scattering added to the modes' widths. Of the heat in those grains, tunnelling aside, half is carried below 54 cm⁻¹ and nine tenths below 161, and the lowest three branches carry 66%. Tunnelling isn't calculated again for the mean values without four-phonon scattering and with one isotope of each element, but is held at 0.40 W/(m K).", "By the fitted force constants, the lowest optical mode at Γ is 49 cm⁻¹, moving the atoms mostly along b, with 76% of its kinetic energy on Ti and 21% on S (20% on S1); and the lowest mode of the waves that double the cell, at the zone-boundary point q = (1, 0, 0), is 30 cm⁻¹, moving the atoms mostly along b, with 39% of its kinetic energy on Ti, 32% on S (20% on S2 and 12% on S1) and 30% on Zr. Under 40 cm⁻¹ the fit can be off by tens of cm⁻¹, and can hide a weak instability. A mode can be low because its atoms are heavy, so these shares needn't show which atom is held most loosely.", "At 600 K its phonons are strongly damped. Heat then also shifts their frequencies, which is left out, and can change the value by a third or more.", "A separate calculation of its harmonic spectrum, by frozen waves, found no imaginary mode at its own wavevectors.", "The remaining notes are on the crystal's structure and ground state.", "At its size, the gap in r²SCAN+rVV10 is typically 20 to 40% too narrow, by our tests, and can be under half the real one."]}, "run_times": {"this_property": ["Drawing of randomly displaced supercells: 1 s on 4 vCPUs (AMD EPYC).", "r²SCAN+rVV10 single point, 140 runs: from 7 s (18 atoms, 15 k-points) to 25 s (30 atoms, 9 k-points) on 4 vCPUs (Intel Xeon), summing to 33 min.", "r²SCAN+rVV10 single point, 108 runs: from 5 s to 31 s (both of those: 30 atoms, 12 k-points) on 16 vCPUs, summing to 17 min.", "r²SCAN DFPT permittivity and Born charges with their ground state (6 atoms, 288 k-points, 1,296-point k-mesh for the density and further k-points of its own for the field's response): 52 s on 16 vCPUs (AMD EPYC).", "phono3py and FourPhonon, phonon Boltzmann transport with three-phonon scattering and randomly sampled four-phonon processes, after a fit of force constants to given forces (6 atoms, 2,090 three-phonon q-points): 6.7 min on 16 vCPUs (AMD EPYC).", "Together these used 8.7 vCPU-hours."]}}